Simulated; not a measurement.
{"formula": "EuSn3", "space_group": "Pm-3m", "property": "orbital make-up of the electronic states", "method": {"name": "r²SCAN, with Löwdin's projections of the states", "program": "our DFT code", "known_error": "In our tests on 61 crystals, our DFT code and VASP agreed within 0.05 eV on a centre and 1 point on a share nine times in ten, but another choice of orbitals often changes a share by 10 to 60% of itself, and typically moves a centre by 0.1 eV, or by 0.3 for an early metal's d and 0.7 for a metal's p."}, "notes": ["Our DFT code projects the states on free atoms' orbitals, made orthogonal by Löwdin's method, and our own script averages over energy, so counts and shares are approximate.", "A shell's centre is the mean energy of the middle 80% of its filled states, over all its element's atoms, and its marks are the means around their 10% and 90% points. Its count includes its share of the bonds, so a formally empty shell has one too.", "Energies are from the Fermi level, and states are counted down to −12 eV, or −17 for Eu 5d, Sn 5s and Sn 5p. A shell may have gaps between its marks, so its centre is a mean and needn't be a level. Weight in a distant band can pull a mark far out, and the centre too.", "Densities of states are of both spins, and are converged to about 5%, except beside narrow peaks and in dips. Those at the Fermi level are averaged over about 0.1 eV, so beside a steep edge they take in its tail.", "The rest of the states lies in shells that aren't named, such as most elements' outer s, or in no orbital, as between the atoms. Most metals' empty p shells aren't projected on, so their neighbours' counts and shares take in part of that weight.", "The d shell of Eu is wide enough to take in part of the neighbours' states, so its weight in the filled states and at the Fermi level can be too high.", "These states are calculated without spin–orbit coupling, which would split Eu 4f and Sn 5p.", "The remaining notes are on the crystal's structure and ground state.", "r²SCAN puts Eu's filled 4f levels too high, which narrows the gap of a compound of divalent Eu or closes it, and its volume can be 5% too small.", "r²SCAN can choose the wrong magnetic order in a metal."], "caution": "The crystal's structure or ground state is in some doubt; see the notes after the results.", "structure": {"cell": {"a": 4.756}, "sites": [["Eu", "1a", 0, 0, 0], ["Sn", "3c", 0, 0.5, 0.5]], "relaxed_in": "r²SCAN", "starting_structure": "a calculated one from the Materials Project"}, "values": {"filled_shells": {"Eu 5d": {"electrons_per_atom": 2.1, "centre_eV": -3.4, "lower_mark_eV": -8.0, "upper_mark_eV": -0.7}, "Eu 4f": {"electrons_per_atom": 6.8, "centre_eV": -0.62, "lower_mark_eV": -0.8, "upper_mark_eV": -0.5}, "Sn 5s": {"electrons_per_atom": 1.5, "centre_eV": -6.99, "lower_mark_eV": -9.6, "upper_mark_eV": -2.5}, "Sn 5p": {"electrons_per_atom": 2.4, "centre_eV": -2.81, "lower_mark_eV": -7.4, "upper_mark_eV": -0.7}}, "states_at_the_fermi_level_per_eV_per_atom": 0.31, "mean_states_per_eV_per_atom_in_ranges_from_the_fermi_level": {"−1.5 to 0 eV": 1.57, "−0.3 to 0 eV": 0.44, "0 to 0.3 eV": 0.39, "0 to 1.5 eV": 0.52}, "shares_at_the_fermi_level_percent": {"Sn 5p": 52, "Eu 4f": 21, "Eu 5d": 17, "Sn 5s": 7, "the rest": 3}, "states_at_the_fermi_level_per_eV_per_atom_of_its_element": {"Eu 5d": 0.21, "Eu 4f": 0.26, "Sn 5s": 0.03, "Sn 5p": 0.21}}, "ground_state": {"method": "r²SCAN", "program": "our DFT code", "energy_above_hull_meV_per_atom": 0, "magnetic_order": "antiferromagnetic"}, "notes_on_the_results": {"notes": ["Within 1.5 eV of the Fermi level the density of states, per eV and atom and averaged over about 0.1 eV, is highest (5.97) at −0.60 eV. It stays above half of that from −0.78 to −0.48 eV. Within 1.5 eV of the Fermi level it is lowest (0.27) at −0.05 eV.", "The remaining notes are on the crystal's structure and ground state.", "Learned potentials relaxed some other structures of this formula and put them higher, and DFT didn't calculate them, so one may still be lower."]}, "run_times": {"this_property": ["Our DFT code, r²SCAN single point with density of states (8 atoms, 256 k-points, 1,372-point k-mesh for the density of states, spin-polarised): 13 s on 16 vCPUs (AMD EPYC)."]}}